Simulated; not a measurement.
{"formula": "ZrGeTeSe3", "space_group": "Cmc2_1", "property": "orbital make-up of the electronic states", "method": {"name": "r²SCAN+rVV10, with Löwdin's projections of the states", "program": "our DFT code", "known_error": "In our tests on 61 crystals, our DFT code and VASP agreed within 0.05 eV on a centre and 1 point on a share nine times in ten, but another choice of orbitals often changes a share by 10 to 60% of itself, and typically moves a centre by 0.1 eV, or by 0.3 for an early metal's d and 0.7 for a metal's p."}, "notes": ["Our DFT code projects the states on free atoms' orbitals, made orthogonal by Löwdin's method, and our own script averages over energy, so counts and shares are approximate.", "A shell's centre is the mean energy of the middle 80% of its filled states, over all its element's atoms, and its marks are the means around their 10% and 90% points. Its count includes its share of the bonds, so a formally empty shell has one too.", "Energies are from the valence-band top, and states are counted down to −17 eV. A shell may have gaps between its marks, so its centre is a mean and needn't be a level. Weight in a distant band can pull a mark far out, and the centre too.", "The shares of the highest filled and the lowest empty state are means over any states that are degenerate with them. Those within 0.3 eV can differ, since a flatter band nearby can outweigh that state.", "The rest of the states lies in shells that aren't named, such as most elements' outer s, or in no orbital, as between the atoms. Most metals' empty p shells aren't projected on, so their neighbours' counts and shares take in part of that weight.", "These states are calculated without spin–orbit coupling, which would split Se 4p and Te 5p.", "The remaining notes are on the crystal's structure and ground state.", "Without spin–orbit coupling, a narrow gap in r²SCAN+rVV10 of a compound of Sb, Te, Hg or Tl can be too wide as well as too narrow."], "structure": {"cell": {"a": 3.809, "b": 15.525, "c": 10.478}, "sites": [["Zr", "4a", 0, 0.1543, 0], ["Ge", "4a", 0, 0.2779, 0.2011], ["Te", "4a", 0, 0.4029, 0.6996], ["Se", "4a", 0, 0.1207, 0.7329], ["Se", "4a", 0, 0.2275, 0.4256], ["Se", "4a", 0, 0.4737, 0.4807]], "relaxed_in": "r²SCAN+rVV10", "starting_structure": "a calculated one from the Open Quantum Materials Database"}, "values": {"filled_shells": {"Zr 4d": {"electrons_per_atom": 2.9, "centre_eV": null, "lower_mark_eV": null, "upper_mark_eV": -1.1}, "Ge 4s": {"electrons_per_atom": 1.6, "centre_eV": -8.15, "lower_mark_eV": -13.3, "upper_mark_eV": -2.5}, "Ge 4p": {"electrons_per_atom": 2.2, "centre_eV": null, "lower_mark_eV": null, "upper_mark_eV": -1.5}, "Te 5s": {"electrons_per_atom": 1.8, "centre_eV": -11.34, "lower_mark_eV": -14.3, "upper_mark_eV": -7.0}, "Te 5p": {"electrons_per_atom": 4.0, "centre_eV": -3.18, "lower_mark_eV": -6.1, "upper_mark_eV": -1.2}, "Se 4p": {"electrons_per_atom": 4.4, "centre_eV": -3.11, "lower_mark_eV": -5.7, "upper_mark_eV": -1.4}}, "shares_within_0.3_eV_of_the_valence_band_top_percent": {"Se 4p": 42, "Zr 4d": 23, "Te 5p": 13, "Ge 4p": 12, "Ge 4s": 7, "the rest": 3}, "shares_within_0.3_eV_of_the_conduction_band_bottom_percent": {"Zr 4d": 58, "Se 4p": 19, "Te 5p": 10, "Ge 4p": 4, "Ge 4s": 1, "Te 5s": 1, "the rest": 7}, "shares_of_the_highest_filled_state_percent": {"Se 4p": 47, "Zr 4d": 24, "Ge 4p": 10, "Te 5p": 9, "Ge 4s": 7, "the rest": 3}, "shares_of_the_lowest_empty_state_percent": {"Zr 4d": 58, "Se 4p": 18, "Te 5p": 10, "Ge 4p": 5, "Ge 4s": 1, "Te 5s": 1, "the rest": 7}}, "ground_state": {"method": "r²SCAN+rVV10", "program": "our DFT code", "energy_above_hull_meV_per_atom": 15, "magnetic_order": "none"}, "notes_on_the_results": {"notes": ["Part of Zr 4d lies far down, among the s bands, which pull its lower mark down to −9.0 eV, and can pull its centre too, which comes out at −3.00 eV, so neither is given as a value.", "Part of Ge 4p lies far down, among the s bands, which pull its lower mark down to −12.9 eV, and can pull its centre too, which comes out at −4.55 eV, so neither is given as a value."]}, "run_times": {"this_property": ["Our DFT code, r²SCAN+rVV10 single point with density of states (12 atoms, 192 k-points, 1,350-point k-mesh for the density of states): 1.7 min on 16 vCPUs (AMD EPYC)."]}}